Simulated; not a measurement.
{"subject": "InP with O on 6.25% of the P sites (1.2×10²¹ cm⁻³)", "series": ["Dopants on 6.25% of the P sites of InP (1.2×10²¹ cm⁻³)", "O on P in InP"], "host": {"name": "InP", "space_group": "F-43m", "conventional_vectors_ang": {"a": [5.886, 0.0, 0.0], "b": [0.0, 5.886, 0.0], "c": [0.0, 0.0, 5.886]}, "about": "Its lattice was relaxed beforehand in our DFT code, with r²SCAN+rVV10.", "conduction_edge_at": "Γ", "valence_edge_at": "Γ"}, "cell": {"about": "One neutral dopant in a periodic cell with the undoped lattice, so the dopants form an ordered array, all of them substitutional, with no pairs, clusters or compensating defects. It doesn't show whether so much can be dissolved, or how much of it would be active in a real sample. In particular, one neutral dopant can't form a negative DX centre by taking another's electron.", "formula": "In16P15O", "nearest_dopants_apart_ang": 10.2, "vectors_ang": [[-5.886, 5.886, 5.886], [5.886, -5.886, 5.886], [5.886, 5.886, -5.886]]}, "structure": {"method": "r²SCAN in VASP 6.6.1 (our patched build), on a k-mesh of 3×3×3, through Γ, with our own optimiser. PBEsol first relaxed 6 starts with no symmetry in a cell of 64 atoms: the dopant on its site, with its neighbours moved out or in, with a bond broken in either of two ways, and shaken. r²SCAN then relaxed the lowest few there, each with the symmetry that it nearly had, and the best once more with no symmetry and a bond stretched. The lowest, and up to three others that might be lower at this concentration, were then relaxed in this cell. A form with less symmetry is taken only if it's lower by about 0.03 eV. In r²SCAN, a dopant whose valence differs from the replaced atom's began with a moment, and unless one is given lost it, or was lower without it. A hybrid's own relaxation, which wasn't run, might trap a carrier that this leaves free.", "site": "P site, beside 4 In", "point_group": "-43m", "keeps_the_site's_symmetry": true, "dopant's_move_ang": 0.0, "bonds_ang": ["In 2.306", "In 2.306", "In 2.306", "In 2.306"], "the_replaced_atom's_bonds_ang": ["In 2.549", "In 2.549", "In 2.549", "In 2.549"], "atoms_near_the_dopant_ang": ["O 0.000 0.000 0.000", "In -1.331 1.331 1.331", "In -1.331 -1.331 -1.331", "In 1.331 -1.331 1.331", "In 1.331 1.331 -1.331", "P 0.000 -2.899 2.899", "P 0.000 2.899 -2.899", "P -2.899 0.000 2.899", "P 2.899 2.899 0.000", "P 2.899 0.000 2.899", "P -2.899 2.899 0.000", "P 0.000 2.899 2.899", "P 0.000 -2.899 -2.899", "P 2.899 0.000 -2.899", "P 2.899 -2.899 0.000", "P -2.899 0.000 -2.899", "P -2.899 -2.899 0.000"]}, "lattice_strain": {"method": "r²SCAN in VASP 6.6.1 (our patched build): the doped cell's stress, less the undoped cell's and corrected for the plane waves' cutoff and the forces left on its atoms, over the host's stiffness. This is the strain that would free the cell, to first order, averaged over the dopant's orientations. It includes the free carriers' own effect. The bands below are at the undoped lattice, and the gap's further change is the undoped host's under this strain, in r²SCAN.", "known_error": "Against measured lattices, for 17 dopants in Si, Ge, diamond, GaAs, GaSb and two oxides, the median error in the strain over the dopants' density was 0.25 Å³, or 9%, with every sign right, which passed our check. In those oxides, Nb's in SrTiO₃ was 1% too large, and Sn's in In₂O₃ 37% too small. It has no layered host.", "mean_linear_strain_percent": -0.729, "linear_strain_over_the_dopants'_density_ang3": -5.95, "gap's_further_change_eV": 0.128}, "bands": {"method": "Each method is a self-consistent run in VASP 6.6.1 (our patched build) on the structure above, with a Gaussian smearing of 0.08 eV and no spin–orbit coupling. Our own script unfolds its orbitals by projecting them on the host's Bloch states. A doped cell's band edge is where most of the weight of the host's edge state has gone, so the dopant's own states may lie in the gap beyond it. Where the dopant splits degenerate states, an edge or valley is the mean of those that fold onto one k-point of the cell. Changes are from the same cell with no dopant, and an edge's own shift is against the mean potential at the cores of the host's atoms beyond the dopant's neighbours. A share on an atom is that of the weight within all the atoms' spheres. Carriers count as free where over half of their orbital (or 35%, if that gives a whole number of them) lies on the host's few states nearest the edge, or nearly all on its nearest dozen, and the edge itself holds some. Two filled orbitals that share one such state evenly count as one. The plane waves reach 430 eV, with the PAW files In_d_GW, O_GW and P_GW. Levels are from the doped cell's valence edge, and their ranges are over the k-points that were run. The dopant's own are the states with over a quarter of their weight on it, within the energies that were looked at. For these levels, an edge that isn't well defined is taken as the undoped cell's, aligned by the potential at the cores, or, in a cell with no free carriers or partly filled band, as its lowest empty level, if that is higher.", "known_error": "Which of a dopant's carriers are bound, and its own levels, weren't checked against measurements, and one dopant in a cell can't be a mixture of charge states. Mo on 6.25% of In₂O₃'s In sites has no free electrons here in HSE06, though measured Mo-doped films have 2 to 5×10²⁰ cm⁻³. In our tests on F in ZnO and Al in Si, a cutoff of 620 eV with finer grids moved the meta-GGAs' change of gap, Fermi level and mass by at most 1%. For Al in 54 atoms of Si, a finer k-mesh moved HSE06's by 3%, 1% and under 1%. The array's shape matters. For 147 dopants in two shapes of cell, scaled to one concentration, r²SCAN's change of gap differed by a median of 0.012 eV (28% of it), and for one in ten by over 0.04 eV, or more than its own size. ", "HSE06, a screened hybrid": {"k_mesh": "2×2×2, shifted off Γ", "spin": "It was run without spin.", "outcome": "The dopant mixes so strongly with the host's conduction band that its electrons are neither clearly free nor clearly bound, so they are given no number, Fermi level or mass.", "undoped_gap_eV": 1.393, "conduction_edge": {"note": "It isn't well defined, since the dopant spreads its weight over levels that lie well apart.", "split_between": [{"shift_eV": -1.047, "weight_percent": 61}, {"shift_eV": 0.915, "weight_percent": 27}, {"shift_eV": 1.536, "weight_percent": 8}]}, "valence_edge": {"shift_eV": -0.123, "weight_kept_percent": 88, "on_the_dopant_percent": 1.7}, "impurity_bands_in_the_gap": [{"range_at_its_few_k_points_eV": [0.47, 1.56], "on_the_dopant_percent": 7, "on_its_neighbours_percent": 39, "can_hold_electrons": 2}], "energies_looked_at_eV": [-1.0, 5.0], "notes": ["Its k-mesh is too coarse to give a wide band's mean level or filling, and may part one such band into several entries."]}, "r²SCAN, a meta-GGA": {"k_mesh": "6×6×6, shifted off Γ", "spin": "It was run without spin.", "outcome": "The dopant mixes so strongly with the host's conduction band that its electrons are neither clearly free nor clearly bound, so they are given no number, Fermi level or mass.", "conduction_edge": {"note": "It isn't well defined, since the dopant spreads its weight over levels that lie well apart.", "split_between": [{"shift_eV": -0.969, "weight_percent": 61}, {"shift_eV": 0.872, "weight_percent": 28}, {"shift_eV": 1.463, "weight_percent": 7}]}, "valence_edge": {"shift_eV": -0.121, "weight_kept_percent": 87, "on_the_dopant_percent": 1.8}, "impurity_bands_in_the_gap": [{"mean_eV": 1.13, "range_eV": [0.23, 1.28], "filled_percent": 50, "on_the_dopant_percent": 6, "on_its_neighbours_percent": 39, "can_hold_electrons": 2}], "energies_looked_at_eV": [-1.0, 4.6]}, "TASK, a meta-GGA made for band gaps": {"k_mesh": "6×6×6, shifted off Γ", "spin": "It was run without spin.", "outcome": "The dopant mixes so strongly with the host's conduction band that its electrons are neither clearly free nor clearly bound, so they are given no number, Fermi level or mass.", "conduction_edge": {"note": "It isn't well defined, since the dopant spreads its weight over levels that lie well apart.", "split_between": [{"shift_eV": -1.186, "weight_percent": 55}, {"shift_eV": 0.843, "weight_percent": 37}]}, "valence_edge": {"shift_eV": -0.129, "weight_kept_percent": 88, "on_the_dopant_percent": 1.7}, "impurity_bands_in_the_gap": [{"mean_eV": 1.54, "range_eV": [0.78, 1.69], "filled_percent": 50, "on_the_dopant_percent": 7, "on_its_neighbours_percent": 38, "can_hold_electrons": 2}], "energies_looked_at_eV": [-1.0, 5.3]}, "LAK, a meta-GGA made for gaps and bonding": {"k_mesh": "6×6×6, shifted off Γ", "spin": "It was run without spin.", "outcome": "The dopant mixes so strongly with the host's conduction band that its electrons are neither clearly free nor clearly bound, so they are given no number, Fermi level or mass.", "conduction_edge": {"note": "It isn't well defined, since the dopant spreads its weight over levels that lie well apart.", "split_between": [{"shift_eV": -1.096, "weight_percent": 56}, {"shift_eV": 0.743, "weight_percent": 31}, {"shift_eV": 1.322, "weight_percent": 9}]}, "valence_edge": {"shift_eV": -0.114, "weight_kept_percent": 88, "on_the_dopant_percent": 1.7}, "impurity_bands_in_the_gap": [{"mean_eV": 1.39, "range_eV": [0.62, 1.52], "filled_percent": 50, "on_the_dopant_percent": 7, "on_its_neighbours_percent": 41, "can_hold_electrons": 2}], "energies_looked_at_eV": [-1.2, 4.9]}}, "run_times": ["PBEsol relaxation of a doped cell in VASP, 6 runs (64 atoms): 142 to 516 s each on 16 vCPUs (AMD EPYC, Intel Xeon).", "r²SCAN relaxation of a doped cell in VASP, 3 runs (64 atoms): 1,261 to 4,995 s each on 32 vCPUs (AMD EPYC).", "r²SCAN relaxation of a doped cell in VASP (32 atoms): 532 s on 16 vCPUs (AMD EPYC).", "r²SCAN bands of the doped cell in VASP (32 atoms): 1,085 s on 16 vCPUs (AMD EPYC).", "r²SCAN stress of the doped cell in VASP (32 atoms): 1,047 s on 16 vCPUs (AMD EPYC).", "r²SCAN stress of the undoped cell in VASP (32 atoms): 1,008 s on 16 vCPUs (AMD EPYC).", "r²SCAN bands of the undoped cell in VASP (32 atoms): 422 s on 32 vCPUs (AMD EPYC).", "r²SCAN bands of the undoped cell with carriers in a uniform background in VASP (32 atoms): 558 s on 32 vCPUs (AMD EPYC).", "TASK bands of the doped cell in VASP (32 atoms): 974 s on 16 vCPUs (AMD EPYC).", "TASK bands of the undoped cell in VASP (32 atoms): 910 s on 32 vCPUs (AMD EPYC).", "LAK bands of the doped cell in VASP (32 atoms): 881 s on 16 vCPUs (AMD EPYC).", "LAK bands of the undoped cell in VASP (32 atoms): 637 s on 32 vCPUs (AMD EPYC).", "HSE06 bands of the doped cell in VASP (32 atoms): 1,884 s on 32 vCPUs (AMD EPYC).", "HSE06 bands of the undoped cell in VASP (32 atoms): 1,386 s on 32 vCPUs (Intel Xeon).", "HSE06 bands of the undoped cell with carriers in a uniform background in VASP (32 atoms): 1,851 s on 32 vCPUs (AMD EPYC)."]}